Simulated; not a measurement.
{"formula": "Ca2RhIr3As4", "space_group": "P-4m2", "property": "Bader charges", "method": {"name": "r²SCAN, with Bader's analysis of the density", "program": "our DFT code", "known_error": "In our tests on over 100 crystals, our DFT code's and VASP's mean charges of an element differed by 0.01 e in the median, and by about 0.3 e at most, in perchlorates, where our DFT code's match a calculation with all the electrons."}, "notes": ["Sites are numbered by element in the order of the structure's list, and are given only where an element's atoms differ by 0.05 e or more.", "A Bader charge is not an oxidation state: in a salt it's usually smaller, and in an alloy it also counts how the atoms share the space.", "Our own script averages the atoms' charges, and gives any maximum of the density on a bond between two like atoms of a non-metal or metalloid to those atoms.", "Electrons between the atoms, as in an electride, count as an atom's unless the density has a maximum there.", "The values leave out spin–orbit coupling."], "values": {"mean_charges_e": {"Ca": 1.43, "Rh": -0.29, "Ir": -0.77, "As": -0.06}, "charges_of_unlike_sites_e": {"Ir1": -0.62, "Ir2": -0.85, "As1": 0.02, "As2": 0.02, "As3": -0.15}, "mean_basin_volumes_Å3": {"Ca": 13.2, "Rh": 18.9, "Ir": 21.9, "As": 17.3}}, "structure": {"cell": {"a": 4.267, "c": 9.901}, "sites": [["Ca", "2g", 0, 0.5, 0.2569], ["Rh", "1a", 0, 0, 0], ["Ir", "1b", 0.5, 0.5, 0], ["Ir", "2g", 0, 0.5, 0.6194], ["As", "1c", 0.5, 0.5, 0.5], ["As", "1d", 0, 0, 0.5], ["As", "2g", 0, 0.5, 0.864]], "relaxed_in": "r²SCAN", "starting_structure": "a calculated one from the Alexandria database"}, "ground_state": {"method": "r²SCAN", "program": "our DFT code", "energy_above_hull_meV_per_atom": 56, "magnetic_order": "none"}, "run_times": {"this_property": ["Our DFT code, r²SCAN single point with Bader charges (10 atoms, 486 k-points): 53 s on 4 vCPUs (AMD EPYC)."]}}